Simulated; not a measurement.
{"formula": "Ba6Au5Sn", "space_group": "Immm", "property": "orbital make-up of the electronic states", "method": {"name": "r²SCAN, with Löwdin's projections of the states", "program": "our DFT code", "known_error": "In our tests on 61 crystals, our DFT code and VASP agreed within 0.05 eV on a centre and 1 point on a share nine times in ten, but another choice of orbitals often changes a share by 10 to 60% of itself, and typically moves a centre by 0.1 eV, or by 0.3 for an early metal's d and 0.7 for a metal's p."}, "notes": ["Our DFT code projects the states on free atoms' orbitals, made orthogonal by Löwdin's method, and our own script averages over energy, so counts and shares are approximate.", "A shell's centre is the mean energy of the middle 80% of its filled states, over all its element's atoms, and its marks are the means around their 10% and 90% points. Its count includes its share of the bonds, so a formally empty shell has one too.", "Energies are from the Fermi level, and states are counted down to −12 eV, or −17 for Ba 5p, Sn 5s and Sn 5p. A shell may have gaps between its marks, so its centre is a mean and needn't be a level. Weight in a distant band can pull a mark far out, and the centre too.", "Densities of states are of both spins, and are converged to about 5%, except beside narrow peaks and in dips. Those at the Fermi level are averaged over about 0.1 eV, so beside a steep edge they take in its tail.", "The rest of the states lies in shells that aren't named, such as most elements' outer s, or in no orbital, as between the atoms. Most metals' empty p shells aren't projected on, so their neighbours' counts and shares take in part of that weight.", "The empty d shell of Ba is projected on for the shares, and not for the counts.", "The d shell of Ba is wide enough to take in part of the neighbours' states, so its weight at the Fermi level can be too high.", "These states are calculated without spin–orbit coupling, which would split Au 5d, Ba 5p and Sn 5p."], "values": {"filled_shells": {"Ba 5p": {"electrons_per_atom": 6.0, "centre_eV": -14.26, "lower_mark_eV": -14.6, "upper_mark_eV": -13.9}, "Au 5d": {"electrons_per_atom": 9.9, "centre_eV": -4.44, "lower_mark_eV": -4.8, "upper_mark_eV": -4.1}, "Sn 5s": {"electrons_per_atom": 1.7, "centre_eV": -6.69, "lower_mark_eV": -6.9, "upper_mark_eV": -5.1}, "Sn 5p": {"electrons_per_atom": 4.1, "centre_eV": -1.06, "lower_mark_eV": -3.9, "upper_mark_eV": -0.4}}, "states_at_the_fermi_level_per_eV_per_atom": 0.75, "mean_states_per_eV_per_atom_in_ranges_from_the_fermi_level": {"−1.5 to 0 eV": 0.48, "−0.3 to 0 eV": 0.61, "0 to 0.3 eV": 0.73, "0 to 1.5 eV": 0.81}, "shares_at_the_fermi_level_percent": {"Ba 5d": 60, "Sn 5p": 7, "Au 5d": 3, "the rest": 30}, "states_at_the_fermi_level_per_eV_per_atom_of_its_element": {"Ba 5d": 0.9, "Au 5d": 0.053, "Sn 5s": 0.029, "Sn 5p": 0.61}}, "structure": {"cell": {"a": 5.662, "b": 8.154, "c": 17.118}, "sites": [["Ba", "4g", 0, 0.24, 0], ["Ba", "8l", 0, 0.2519, 0.3309], ["Au", "2b", 0, 0.5, 0.5], ["Au", "4i", 0, 0, 0.1673], ["Au", "4j", 0.5, 0, 0.3379], ["Sn", "2c", 0.5, 0.5, 0]], "relaxed_in": "r²SCAN", "starting_structure": "a calculated one from the Alexandria database"}, "ground_state": {"method": "r²SCAN", "program": "our DFT code", "energy_above_hull_meV_per_atom": 44, "magnetic_order": "none"}, "notes_on_the_results": {"notes": ["Within 1.5 eV of the Fermi level the density of states, per eV and atom and averaged over about 0.1 eV, is highest (1.40) at +1.35 eV. Within 1.5 eV of the Fermi level it is lowest (0.17) at the lower end of that range."]}, "run_times": {"this_property": ["Our DFT code, r²SCAN single point with density of states, 2 runs (12 atoms, 7×7×7 k-mesh, 12×12×12 k-mesh for the density of states): 71 to 83 s each on 16 vCPUs (AMD EPYC).", "Of these, the runs added for the analysis of the shells (methods run: r²SCAN) used 22 vCPU-minutes.", "Of these, the runs added for the analysis of the Fermi level (methods run: r²SCAN) used 19 vCPU-minutes.", "A calculation may also rest on runs that weren't added for it."]}}